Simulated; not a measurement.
{"formula": "BaAgInSe3", "space_group": "P2_1/m", "property": "band gap under pressure", "method": {"name": "r²SCAN+rVV10, from cells of slightly less and more volume with the shape and atoms relaxed, at 0 K", "program": "dft", "known_error": "In our tests of r²SCAN on nine mostly stiff crystals without moments, the gap's dE/d ln V was on average 1.0 eV from the measured one and its dE/dP 7 meV per GPa, though a soft crystal's error per GPa can be many times that."}, "notes": ["The remaining notes are on the crystal's structure and ground state.", "r²SCAN+rVV10 puts Cu's and Ag's filled d levels too high, so such a compound's gap is typically 0.6 to 1.1 eV too narrow, and can close."], "structure": {"cell": {"a": 8.337, "b": 4.254, "c": 9.335, "beta": 105.49}, "sites": [["Ag", "2e", 0.0753, 0.25, 0.086], ["Ba", "2e", 0.2097, 0.25, 0.7594], ["In", "2e", 0.6761, 0.25, 0.6462], ["Se", "2e", 0.1059, 0.25, 0.3762], ["Se", "2e", 0.5517, 0.25, 0.3511], ["Se", "2e", 0.7353, 0.25, 0.951]], "relaxed_in": "r²SCAN+rVV10", "starting_structure": "a calculated one from the Open Quantum Materials Database"}, "values": {"gap_slope_with_pressure_meV_per_GPa": 79.5, "gap_slope_with_log_volume_eV": -3.2, "least_direct_gap_slope_with_log_volume_eV": -3.2, "hydrostatic_bulk_modulus_GPa": 40.2}, "ground_state": {"method": "r²SCAN+rVV10", "program": "dft", "energy_above_hull_meV_per_atom": 53, "band_gap_eV": 0.91, "magnetic_order": "none"}, "notes_on_the_results": {"notes": ["With 2% less and more volume (steps of 0.02 in ln V), and the shape and atoms relaxed, the pressure changes by +0.83 and −0.78 GPa, which is a bulk modulus of 40.2 GPa. Each 1% of volume changes a by 0.70%, b by 0.22% and c by 0.06%, and the angles too.", "The r²SCAN+rVV10 gap changes by +63 meV when squeezed and by −65 meV when stretched, so dE/d ln V is −3.20 eV and dE/dP is 79.5 meV per GPa.", "The gap stays direct, so the least direct gap has nearly the same slope."]}, "run_times": {"this_property": ["r²SCAN+rVV10 relaxation in a fixed cell, 9 runs (12 atoms, 120 k-points): from 18 s (3 steps) to 60 s (4 steps) on 16 vCPUs, summing to 4.1 min.", "r²SCAN+rVV10 single point with band energies, 3 runs (12 atoms, 72 k-points): from 10 s (bands at 48 k-points) to 12 s (bands at 57 k-points) on 16 vCPUs (AMD EPYC), summing to 33 s.", "Together these used 75 vCPU-minutes."]}}